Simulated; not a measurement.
{"formula": "SrSn2Se4", "space_group": "Fdd2", "property": "the band gap in LAK, TASK, mTASK or HLE17, semilocal stand-ins for a hybrid", "method": {"name": "a meta-GGA made for gaps, starting from the crystal as relaxed in r²SCAN+rVV10", "program": "VASP 6.6.1", "settings": {"functional": "mTASK"}, "run_in": "mTASK", "in_general": "Each meta-GGA is self-consistent on the ground state's structure and magnetic order, without spin–orbit coupling. Against measured gaps, our mean signed errors for s–p semiconductors and for insulators over 4.5 eV were: TASK +0.1 and −0.5 eV, mTASK +0.4 and +0.5, LAK −0.2 and −2.4, HLE17 −0.3 and −1.7, and r²SCAN −0.6 and −2.5. All were low for oxides with empty d shells, and TASK averaged −0.7 in oxides and fluorides. VASP gives the levels, and our own scripts find the band edges. Any check in GPAW calls Libxc through a wrapper of our own for LAK and HLE17, and makes some of its PAW files afresh."}, "structure": {"cell": {"a": 21.085, "b": 21.079, "c": 15.098}, "sites": [["Sr", "8a", 0, 0, 0], ["Sr", "8a", 0, 0, 0.4777], ["Sr", "16b", 0.0031, 0.2465, 0.9911], ["Sn", "16b", 0.0575, 0.1259, 0.1938], ["Sn", "16b", 0.0856, 0.3764, 0.2714], ["Sn", "16b", 0.1064, 0.3744, 0.7759], ["Sn", "16b", 0.1126, 0.1247, 0.7525], ["Se", "16b", 0.0376, 0.3744, 0.5915], ["Se", "16b", 0.0249, 0.1221, 0.8676], ["Se", "16b", 0.0147, 0.1274, 0.3503], ["Se", "16b", 0.0299, 0.3763, 0.0771], ["Se", "16b", 0.1099, 0.2228, 0.6539], ["Se", "16b", 0.1101, 0.028, 0.6511], ["Se", "16b", 0.1191, 0.2224, 0.1422], ["Se", "16b", 0.1191, 0.0288, 0.1432]], "relaxed_in": "r²SCAN+rVV10", "starting_structure": "a measured one from the Crystallography Open Database"}, "values": {"band_gap_in_mTASK_in_eV": 2.04, "excess_of_the_least_direct_gap_over_the_band_gap_in_mTASK_in_eV": 0.02}, "notes_on_the_results": {"notes": ["Band gap in mTASK, by VASP, on the structure that r²SCAN+rVV10 gave: 2.04 eV, indirect, from a point near k = (0.22, 0.02, 0.3) to a point near k = (0, 0, 0.39). At their nearest, the two edges' k-points lie 0.07 Å⁻¹ apart. The least direct gap is 2.06 eV, at a point near k = (0.06, 0, 0.31). Here k is in the reciprocal axes of the conventional cell.", "Band gap in r²SCAN+rVV10 itself, by our DFT code in the ground state: 1.50 eV, indirect, from a point near k = (0.28, 0, 0.32) to a point near k = (0, 0, 0.39)."]}, "run_times": {"this_calculation": ["VASP, mTASK ground state and band-edge search (56 atoms, 2×2×2 k-mesh): 2.1 h on 60 vCPUs (Intel Xeon)."]}}